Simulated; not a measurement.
{"title": "A matched pair for the selective deposition of SiO₂: Si(NCO)₄, with BuSH as the inhibitor, on Cu(111) and on SiO₂", "precursor": "Si(NCO)₄ [tetrakis(isocyanato)silane]", "inhibitor": "BuSH [butanethiol]", "co-reactant": "H₂O [water]", "series": ["Selective deposition: Si(NCO)₄ [tetrakis(isocyanato)silane], after BuSH [butanethiol], on two surfaces. The first is each member in turn, and the second is amorphous SiO₂ with 4.1 OH per nm²", "Selective deposition: each precursor, after BuSH [butanethiol], on two surfaces. The first is bare Cu(111), and the second is amorphous SiO₂ with 4.1 OH per nm²"], "method": "Plane-wave PAW DFT, on periodic slabs. Learned potentials quenched any glass and proposed the poses and paths, and r²SCAN+rVV10 refined the lowest, so it gives the structures, bond lengths and charges. The other functionals' energies are single points on those structures, with hybrids only where the slab has a gap. A lower pose or path may exist, and only a few sorts of first reaction were searched. On a layer those were up to three sorts at what is left of the surface, and one attack on the inhibitor.", "known_errors": "Such calculations failed our test of whether they predict a measured selectivity. A kinetic rule, which we fixed beforehand, turned their energies into a call of growth on one surface, on the other, or with no selectivity. It was right for 22 of 50 published cases (44%), where always saying “no selectivity” is right for 25. Of the 25 selective cases it got 6 and had 3 backwards, and it called 9 of the other 25 selective. Where all the functionals agreed it was right for 19 of 38. On 24 further cases it got 11, as does that same guess. This tests the slabs, the energies and that rule together, and says nothing of any one energy's accuracy. The simpler comparisons of rates that are given here weren't tested themselves, and neither they nor the methods' agreement should be read as a forecast of whether or where a film grows. Each surface is one small, ideal patch, which is taken to stay as it is. A rate is that of the most reactive site that was found, however scarce, so a face with few such sites can seem as reactive as one with many. Steps, grain boundaries, dirt, later reactions, the precursor's decomposition in the gas and the growth of nuclei are left out, so a ratio of first steps' rates isn't a film's selectivity. This method's transition states missed our check against measurements: r²SCAN+rVV10 put 18 of 19, mostly of small molecules on silicon and metals, lower against the gas than experiments do, and was off by 0.38 eV on average (76% of their mean size, or 3.7 decades in a rate at 250 °C), and rev-vdW-DF2 by 0.30 eV (59%). A second check judged r²SCAN+rVV10's mean errors by pass marks that we fixed beforehand. Its measurements are mostly of small molecules, and its desorptions mostly of weakly bound ones, near 200 K. The 55 free-energy barriers to desorption from metals were 22% off, mostly too high, which passes, but is no better than guessing one value for all (rev-vdW-DF2 was 30% off, mostly too low, and misses). Without Au and Ag r²SCAN+rVV10's error is 32%, which would miss. The 31 on bare oxides and graphite were 18% off, which passes (rev-vdW-DF2 was 29% off, and misses). The 20 prefactors of desorption were 1.5 decades off, mostly too high, which only just passes, but is no better than guessing one value for all. The 16 free-energy barriers to a first reaction on metals were 26% off, mostly too low, which misses (rev-vdW-DF2 was 26% off, mostly too low, and misses). The 14 free-energy barriers to a layer's decomposition on metals were 51% off, mostly too high, which misses, and is no better than guessing one value for all (rev-vdW-DF2 was 50% off, and misses). The worst was four times too high, in a perfect layer that left its fragments no free site, and 3 more layers gave no value. The 10 chances that a precursor reacts at a collision were 4.2 decades off, too high in 8, which misses, and is no better than guessing one value for all (rev-vdW-DF2 was 4.0 decades off, too high in 8, and misses). About half of those references are our estimates from the dose that saturates a face, whereas the calculation is for its best site. The 12 chances that H₂ or CH₄ reacts at a collision with a metal were 1.6 decades off, too high in 12, which passes (rev-vdW-DF2 was 1.0 decades off, too high in 10, and passes). The 43 full layers' densities were 27% off, which misses. On metals the outcome was right for 42 of 43 molecules that react on heating, and 18 of 27 that leave whole, which misses. Another 5 of its slowest cases hadn't ended. No rate was checked for a precursor of Mo, Ru or Hf, on a native oxide, or for any precursor on a layer. The SiO₂ slab isn't in its lowest form. The values here count from the slab as it was prepared, unless they say otherwise.", "definitions": "Energies are electronic ones, in eV, with no zero-point term. A binding energy, a top and a reaction energy count from the surface and the molecule apart, and are negative where they lie lower. A reaction's top is its highest saddle, or what stands in for one, and its products may lie higher still. Its barrier is that top above the whole molecule's bound state, as it's given. No barrier was searched between that state and the gas or a path's start, so the desorption barrier is taken as the binding's size. A reaction's values are those of the site where its path was followed, and its product may lie lower at another. A table of the fastest reaction's rates takes each method's own fastest at each temperature. But on a layer each reaction's way in from the gas was followed too, and gives the top where it's the harder step. A layer's loss counts from the intact layer, with any co-reactant apart. It's that of one of the better-held molecules, so a weaker one may go sooner, and the last ones later. A method that has no value for it is given r²SCAN+rVV10's in the fates. Those and the uptakes are a freshly dosed layer's, before any co-reactant. A star marks what is bound to the surface, and ·H a molecule or ligand that has taken up a hydrogen.", "rates": {"about": "Rates are by transition-state theory, from each named method's energies on r²SCAN+rVV10's structures, with a value for each temperature. The spread is the range of the methods' logarithms. rev-vdW-DF2 and optB88-vdW are close kin, so their agreement shows little. Gases are ideal, with their translation, rigid rotation, symmetry number and spin. Calculated vibrations are r²SCAN+rVV10's harmonic ones, of the whole molecule and of the surface's light atoms that it engages. A small imaginary one counts as real, and any under 50 cm⁻¹ is raised to that. Estimated vibrations come from a rule of ours, which turns a gas's rigid motions into soft vibrations and is fitted to calculated ones, so their prefactors are only typical ones. On 919 calculated states, most of them outside that fit, it misses the free energy's thermal part by 12% on average (about 13-fold in a rate at 280 °C), and by far more with bulky ligands, so it's shifted to match a like calculated state where there is one. For a bulky precursor that is bonded or reacting on an insulator's layer, that shift instead comes from fits of ours to how tightly its structure is held, made on about 4,000 calculated states. With each face left out in turn, they miss those states' thermal part by 5% on average (about threefold in a rate at 250 °C). They're less sure in the most crowded states, and at a top that is no saddle. On a conductor's layer the same fits are used, and are less sure, since they were made on insulators. They're corrected there by half of their mean miss on the clean face, for that precursor or else for others. Every site is taken to cover 0.2 nm², to match the calculated one, to ignore its neighbours and to trap each molecule that strikes it while it's empty. Desorption follows from that by detailed balance. “At once” marks a constant over kT/h, about 10¹³ s⁻¹, where this theory fails and no spread is given. A reaction's rate is how fast an unreacted site is converted for good, if that were its only reaction. A product can fall back until its by-product leaves, or until a further step uses it up, which is assumed to take a second. Only the time that a site spends unreacted is counted, so a rate can exceed that step's. A layer's group that leaves as a molecule counts as lost only once it's in the gas. An H atom that splits off an arriving molecule on a metal is assumed not to return. The rate includes the wait for a molecule, so it can't exceed the collisions, and methods that all reach that limit may still differ on the barrier. Tunnelling, other conformers and a weakly bound molecule's free gliding are left out, so the spread isn't the whole error. These are single steps on an ideal face, and not rates of growth.", "celsius": [150, 250, 350], "pressures_Pa": {"precursor": 10, "inhibitor": 100, "co-reactant": 100}}, "surfaces": {"Cu(111)": {"is": "bare Cu(111)", "work_function_eV": {"r²SCAN+rVV10": 4.93}}, "SiO₂": {"is": "amorphous SiO₂ with 4.1 OH per nm²", "note": "This is one patch of 1.5 nm² of one glass, whose sites differ from each other and from other patches'. It has strained small rings, and hollows about 5 Å deep.", "its_form_here": "These are the values of another form of the surface, 0.02 eV below the prepared one in r²SCAN+rVV10, to which it relaxed once a molecule was taken off.", "slab's_band_edges_from_the_vacuum_eV": {"r²SCAN+rVV10": {"highest_filled": -7.92, "lowest_empty": -1.73}, "HSE06-D3(BJ)": {"highest_filled": -8.87, "lowest_empty": -1.55}}}}, "precursor_on_the_clean_surfaces": {"Cu(111)": {"cell": "0.88 nm², 64 atoms before the gas, 4×4 k-points and 540 eV", "whole_molecule": {"held_by": "no bond or hydrogen bond, going by distances", "shortest_distances_Å": {"its N to the face's Cu": 3.08}, "bader_charge_of_the_bound_molecule_e": -0.1, "binding_energy_eV": {"r²SCAN+rVV10": -0.8, "rev-vdW-DF2": -0.54, "optB88-vdW": -0.74, "spread": "0.26 eV (32%)"}, "vibrations": "calculated", "desorption": {"log10_prefactor_per_second_at_250_C": 17.4, "log10_rate_constant_per_second": {"r²SCAN+rVV10": [9.0, 10.7, 11.7], "rev-vdW-DF2": [12.2, "at once", "at once"], "optB88-vdW": [9.7, 11.2, 12.2], "spread": [3.2, null, null]}}}, "fastest_reaction_by_r²SCAN+rVV10_at_250_C": {"equation": "Si(NCO)₄ → Si(NCO)₃* + NCO*", "doubts": ["Some of these results are doubtful; see the notes after them."], "sort": "scission of its Si–NCO bond", "lengths_at_its_top_Å": {"Si–N, parting": 1.81}, "bader_charge_of_the_gas's_atoms_at_its_end_e": -0.8, "reaction_energy_eV": {"r²SCAN+rVV10": -1.02, "rev-vdW-DF2": -0.45, "optB88-vdW": -0.56, "spread": "0.57 eV (56%)"}, "vibrations": "calculated", "log10_prefactor_per_second_at_250_C": 11.4, "notes_on_the_results": {"doubts": ["Its saddle is DFT's version of a proposed path's top, and wasn't joined to the reactants and the product, so a higher one may lie on the way."]}}}, "SiO₂": {"cell": "1.45 nm², 101 atoms before the gas, 1×1 k-points and 540 eV", "whole_molecule": {"held_by": "2 hydrogen bonds between its O and the face's H", "shortest_distances_Å": {"its O to the face's H": 1.94}, "bader_charge_of_the_bound_molecule_e": 0.0, "binding_energy_eV": {"r²SCAN+rVV10": -1.14, "rev-vdW-DF2": -0.95, "optB88-vdW": -1.31, "HSE06-D3(BJ)": -1.2, "ωB97M-V": -1.2, "spread": "0.36 eV (32%)"}, "vibrations": "calculated", "desorption": {"log10_prefactor_per_second_at_250_C": 19.9, "log10_rate_constant_per_second": {"r²SCAN+rVV10": [7.5, 9.9, 11.5], "rev-vdW-DF2": [9.8, 11.8, 13.1], "optB88-vdW": [5.5, 8.2, 10.1], "HSE06-D3(BJ)": [6.9, 9.4, 11.0], "ωB97M-V": [6.9, 9.4, 11.0], "spread": [4.3, 3.6, 3.0]}}}, "fastest_reaction_by_r²SCAN+rVV10_at_250_C": {"equation": "O–H* + Si(NCO)₄ → O–Si(NCO)₃* + HNCO", "sort": "exchange of its NCO with the face's O–H", "lengths_at_its_top_Å": {"O–H, parting": 1.14, "Si–N, parting": 1.82, "H–N, forming": 1.34, "Si–O, forming": 1.8}, "reaction_energy_with_the_by_product_in_the_gas_eV": {"r²SCAN+rVV10": -0.47, "rev-vdW-DF2": -0.39, "optB88-vdW": -0.56, "HSE06-D3(BJ)": -0.48, "ωB97M-V": -0.51, "spread": "0.17 eV (36%)"}, "desorption_barrier_of_the_by_product_eV": {"r²SCAN+rVV10": 0.59, "rev-vdW-DF2": 0.52, "optB88-vdW": 0.6, "HSE06-D3(BJ)": 0.58, "ωB97M-V": 0.55, "spread": "0.08 eV (14%)"}, "vibrations": "calculated", "log10_prefactor_per_second_at_250_C": 12.1}}}, "inhibitor_on_the_clean_surfaces": {"Cu(111)": {"cell": "0.88 nm², 64 atoms before the gas, 4×4 k-points and 510 eV", "whole_molecule": {"held_by": "1 bond between its S and the face's Cu", "shortest_distances_Å": {"its S to the face's Cu": 2.34}, "bader_charge_of_the_bound_molecule_e": 0.05, "binding_energy_eV": {"r²SCAN+rVV10": -1.14, "rev-vdW-DF2": -0.9, "optB88-vdW": -1.0, "spread": "0.24 eV (21%)"}, "vibrations": "calculated", "desorption": {"log10_prefactor_per_second_at_250_C": 17.3, "log10_rate_constant_per_second": {"r²SCAN+rVV10": [4.6, 7.0, 8.7], "rev-vdW-DF2": [7.4, 9.3, 10.6], "optB88-vdW": [6.3, 8.4, 9.9], "spread": [2.8, 2.3, 1.9]}}}, "fastest_reaction_by_r²SCAN+rVV10_at_250_C": {"equation": "BuSH → SBu* + H*, by S–H scission", "doubts": ["Some of these results are doubtful; see the notes after them."], "sort": "scission of its S–H bond", "lengths_at_its_top_Å": {"S–H, parting": 1.67}, "bader_charge_of_the_gas's_atoms_at_its_end_e": -0.68, "vibrations": "calculated", "log10_prefactor_per_second_at_250_C": 13.1, "notes_on_the_results": {"doubts": ["Its reaction energy is that of a lower form of the product, to which no way was calculated."]}}, "other_reactions": [{"equation": "BuSH → SH* + C₄H₉*", "doubts": ["Some of these results are doubtful; see the notes after them."], "notes_on_the_results": {"doubts": ["At 250 °C its product mostly falls back.", "Its reaction energy is that of a lower form of the product, to which no way was calculated."]}}]}, "SiO₂": {"cell": "1.45 nm², 101 atoms before the gas, 1×1 k-points and 540 eV", "whole_molecule": {"held_by": "2 hydrogen bonds between its S and the face's H", "shortest_distances_Å": {"its S to the face's H": 2.17}, "bader_charge_of_the_bound_molecule_e": 0.09, "binding_energy_eV": {"r²SCAN+rVV10": -0.94, "rev-vdW-DF2": -0.9, "optB88-vdW": -1.14, "HSE06-D3(BJ)": -1.03, "ωB97M-V": -0.94, "spread": "0.24 eV (26%)"}, "vibrations": "calculated", "desorption": {"log10_prefactor_per_second_at_250_C": 17.4, "log10_rate_constant_per_second": {"r²SCAN+rVV10": [7.6, 9.5, 10.8], "rev-vdW-DF2": [8.1, 9.9, 11.1], "optB88-vdW": [5.2, 7.5, 9.1], "HSE06-D3(BJ)": [6.5, 8.6, 10.0], "ωB97M-V": [7.6, 9.5, 10.8], "spread": [2.9, 2.4, 2.0]}}}, "fastest_reaction_by_r²SCAN+rVV10_at_250_C": {"equation": "OH* + BuSH → SBu* + H₂O", "sort": "condensation of its S–H with the face's O–H group", "lengths_at_its_top_Å": {"S–H, parting": 1.68, "Si–O, parting": 1.74, "H–O, forming": 1.16, "Si–S, forming": 2.47}, "desorption_barrier_of_the_by_product_eV": {"r²SCAN+rVV10": 0.2, "rev-vdW-DF2": 0.06, "optB88-vdW": 0.13, "HSE06-D3(BJ)": 0.06, "ωB97M-V": 0.17, "spread": "0.14 eV (70%)"}, "vibrations": "calculated", "log10_prefactor_per_second_at_250_C": 11.9}, "other_reactions": [{"equation": "BuSH → SBu* + H*, by S–H scission, opening one of the face's Si–O bonds", "notes_on_the_results": {"doubts": ["At 250 °C its product mostly falls back.", "A path with a saddle 0.12 eV lower was passed over, for its poorer product or its other stages."]}}]}}, "inhibitor_layers": {"Cu(111)": {"form": "a layer of C₄H₉S from BuSH, held by S–Cu bonds (BuSH → C₄H₉S* + ½ H₂)", "molecules_in_the_cell": 9, "molecules_per_nm2": 6.1, "height_Å": 7.9, "bonds_to_the_face": {"S–Cu": {"for_each_molecule": 3.0, "mean_Å": 2.31}}, "share_of_the_face_hidden_from_above": 0.97, "widest_opening_from_above_Å": 0.4, "widest_opening_with_one_missing_Å": 2.2, "energy_of_adding_the_first_eV": {"r²SCAN+rVV10": -1.59, "rev-vdW-DF2": -1.2, "optB88-vdW": -1.23, "spread": "0.39 eV (25%)"}, "loss_by_heat": {"equation": "C₄H₉S* → C₄H₉* + S*", "doubts": ["Some of these results are doubtful; see the notes after them."], "reaction_energy_eV": {"r²SCAN+rVV10": 1.39, "rev-vdW-DF2": 1.29, "optB88-vdW": 1.25, "spread": "0.14 eV (10%)"}, "vibrations": "calculated and estimated", "log10_rate_of_crossing_its_top_per_molecule_per_second": {"r²SCAN+rVV10": [-5.1, -1.6, 0.7], "rev-vdW-DF2": [-3.7, -0.5, 1.7], "optB88-vdW": [-3.4, -0.3, 1.9], "spread": [1.7, 1.3, 1.2]}, "notes_on_the_results": {"doubts": ["By r²SCAN+rVV10 at 250 °C its product mostly falls back, so its rate of crossing is an upper limit on its decomposing by this path.", "In C₄H₉S* → C₄H₉* + S* nothing was followed to the gas. Its products lie where the path ended, which may be far above their lowest places. So the molecule may decompose nearly as fast as it crosses that top."]}}, "loss_by_H₂O": {"equation": "C₄H₉S* + H₂O → BuSH + OH*", "doubts": ["Some of these results are doubtful; see the notes after them."], "reaction_energy_with_the_by_product_in_the_gas_eV": {"r²SCAN+rVV10": 1.75, "rev-vdW-DF2": 1.65, "optB88-vdW": 1.76, "spread": "0.11 eV (6%)"}, "the_same_with_the_product_settled_to_a_lower_form_which_the_rates_do_not_use_eV": {"r²SCAN+rVV10": 1.51, "rev-vdW-DF2": 1.42, "optB88-vdW": 1.52, "spread": "0.10 eV (7%)"}, "vibrations": "calculated", "notes_on_the_results": {"doubts": ["A stretch of its way has no located saddle, and a higher one may lie there.", "This is of H₂O's binding. No bound state of the whole molecule was found."]}}}, "SiO₂": {"form": "a layer of C₄H₉S from BuSH, held by S–Si bonds, in place of some of the face's OH (BuSH + OH* → C₄H₉S* + H₂O)", "molecules_in_the_cell": 5, "molecules_per_nm2": 3.4, "height_Å": 3.5, "bonds_to_the_face": {"S–Si": {"for_each_molecule": 1.0, "mean_Å": 2.11}}, "share_of_the_face_hidden_from_above": 0.94, "widest_opening_from_above_Å": 1.6, "widest_opening_with_one_missing_Å": 2.4, "face's_protons_left_in_the_cell": {"O–H": 1}, "energy_of_adding_the_first_eV": {"r²SCAN+rVV10": 0.24, "rev-vdW-DF2": 0.19, "optB88-vdW": 0.06, "HSE06-D3(BJ)": 0.06, "ωB97M-V": 0.2, "spread": "0.18 eV (75%)"}, "notes_on_the_results": {"doubts": ["By r²SCAN+rVV10 this form wouldn't be taken up in 100 s at 100 Pa and then stay for a second, between 100 and 300 °C, so the layer may not form.", "At 200 °C, with the inhibitor at 100 Pa and what it gives off at 0.1 Pa, this layer's free energy is about 1.7 eV a cell above that of the clean face, by r²SCAN+rVV10 and a lone molecule's thermal terms. So it would fill only with more of the inhibitor, or less of that gas."]}}}, "precursor_on_a_full_layer": {"SiO₂": "It wasn't calculated, since this layer isn't shown to stay at any of these temperatures, by any of the methods."}, "precursor_on_a_layer_with_one_molecule_missing": {"Cu(111)": {"note": "These take the layer as given, though r²SCAN+rVV10 doesn't show it to stay at 350 °C.", "cell": "1.48 nm², with 220 atoms in the slab and its layer, 2×2 k-points and a cutoff of 540 eV", "whole_molecule": {"held_by": "no bond or hydrogen bond, going by distances", "shortest_distances_Å": {"its C to an inhibitor's H": 2.63}, "height_of_its_Si_above_the_undisturbed_layer's_highest_heavy_atom_Å": 0.7, "bader_charge_of_the_bound_molecule_e": -0.04, "binding_energy_eV": {"r²SCAN+rVV10": -0.76, "rev-vdW-DF2": -0.6, "optB88-vdW": -0.95, "spread": "0.35 eV (46%)"}, "vibrations": "estimated", "desorption": {"log10_prefactor_per_second_at_250_C": 17.8, "log10_rate_constant_per_second": {"r²SCAN+rVV10": [10.1, 11.6, 12.6], "rev-vdW-DF2": [11.9, "at once", "at once"], "optB88-vdW": [7.8, 9.7, 11.0], "spread": [4.1, null, null]}}}, "fastest_reaction_by_r²SCAN+rVV10_at_250_C": {"equation": "[C₄H₉S]* + Si(NCO)₄ → NCO* + [C₄H₉S]Si(NCO)₃, where the inhibitor's group is in square brackets", "sort": "an attack at the S that anchors the inhibitor, with a ligand going to the face's Cu", "lengths_at_its_top_Å": {"Si–N, parting": 2.62, "Si–S, forming": 2.11}, "reaction_energy_with_the_by_product_in_the_gas_eV": {"r²SCAN+rVV10": 0.96, "rev-vdW-DF2": 0.95, "optB88-vdW": 1.04, "spread": "0.09 eV (9%)"}, "desorption_barrier_of_the_by_product_eV": {"r²SCAN+rVV10": 0.81, "rev-vdW-DF2": 0.68, "optB88-vdW": 1.14, "spread": "0.46 eV (57%)"}, "vibrations": "estimated", "log10_prefactor_per_second_at_250_C": 9.0}}, "SiO₂": "It wasn't calculated, since this layer isn't shown to stay at any of these temperatures, by any of the methods."}, "comparison": {"about": "These are calculated steps on ideal slabs, and no forecast of whether or where a film grows, even where the methods agree. A rule that we built on such steps called 22 of 50 published cases of selective deposition rightly (44%), where always saying “no selectivity” gets 25. What follows comes from the same states as the rates above. The precursor's uptake is how often an empty site gains it for at least a second. Where the bound molecule stays that long, every collision is assumed to count, less any that a calculated saddle before that state turns back. Otherwise it's the collisions times the chance of its likeliest reaction that leaves its central atom there. It has a range where a product can fall back or carry that atom off, or where the whole molecule, if it ignored its neighbours, would fill most sites but leaves within a second, as the further step that uses that state up takes a second or no time. Where r²SCAN+rVV10 has a by-product leave within that second, its calculated exit is the further step, and gives no range. By our own criterion the inhibitor stays where a lone molecule takes the layer's form within 100 s at 100 Pa, and then can't return to the gas within a second. A form that loses an H to a metal, or an acidic one to a bare metallic nitride's N or a metal's adsorbed O (whose hop to the metal is assumed), stays instead unless it's over 0.2 eV uphill in free energy, with that H adsorbed or gone as H₂ at 0.1 Pa, and always where we lack the H's energy. The layer is then taken to be complete, unless heat removes one of its molecules, or takes one over the top of a scission on a metal (other than a β hydrogen's), within a second, which may only thin it, and the precursor then has no rate. Nor has it where a form that wouldn't last crosses such a top, or loses one of two fragments other than H, sooner than it returns to the gas. Otherwise, where no form stays the surface is taken to be clean, though a few molecules may still break there, and where only another form does, whose layer wasn't calculated, the precursor has no rate. A layer is full by our own cut-off on what a further molecule gains, and a missing molecule's site is as it was before the inhibitor came. Further bonds, cross-links and reactions of a molecule's leftover ligands are left out, and only a few sorts of loss were searched. A form that has given off a by-product is assumed not to return, though on a hydroxylated oxide it might, by taking a neighbouring OH's proton.", "the_inhibitor's_fate": {"Cu(111)": {"r²SCAN+rVV10": ["stays", "stays", "may decompose"], "rev-vdW-DF2": ["stays", "stays", "may decompose"], "optB88-vdW": ["stays", "stays", "thins or decomposes"]}, "SiO₂": {"r²SCAN+rVV10": ["reacts too slowly to stay", "reacts too slowly to stay", "reacts too slowly to stay"], "rev-vdW-DF2": ["reacts too slowly to stay", "reacts too slowly to stay", "reacts too slowly to stay"], "optB88-vdW": ["reacts too slowly to stay", "reacts too slowly to stay", "reacts too slowly to stay"], "HSE06-D3(BJ)": ["reacts too slowly to stay", "reacts too slowly to stay", "reacts too slowly to stay"], "ωB97M-V": ["reacts too slowly to stay", "reacts too slowly to stay", "reacts too slowly to stay"]}}, "log10_of_the_precursor's_uptake_on_Cu(111)_over_that_on_SiO₂": {"without the inhibitor": {"r²SCAN+rVV10": [-0.1, 0.1, "-1.3 to 0.5"], "rev-vdW-DF2": [-2.9, "-4.2 to -1.8", "-5.2 to -1.3"], "optB88-vdW": [-3.2, "-4.4 to -2.0", "-5.4 to -1.4"], "spread": [3.1, 4.5, 4.1]}}, "at_250_C": {"the inhibitor": "By r²SCAN+rVV10, on Cu(111) the inhibitor stays, and on SiO₂ it reacts too slowly to stay. On Cu(111) heat breaks up a better-held molecule of the layer in very roughly 10^2 s (C₄H₉S* → C₄H₉* + S*, +1.4 eV), though its fragments lie so high, where its path ended, that they would nearly always rejoin. What that leaves can differ from the calculated gap.", "without the inhibitor": "By r²SCAN+rVV10, on Cu(111) the precursor is taken up by reacting (Si(NCO)₄ → Si(NCO)₃* + NCO*), at about 10^-5 s⁻¹. On Cu(111) part of that reaction's way has no calculated top, so the rate may be too high. On SiO₂ the precursor is taken up by reacting (O–H* + Si(NCO)₄ → O–Si(NCO)₃* + HNCO), at about 10^-5 s⁻¹. Its calculated uptake is within tenfold on the two by r²SCAN+rVV10, but at least tenfold faster on SiO₂ by rev-vdW-DF2 and optB88-vdW. It's under 10^-4 s⁻¹ on both by all 3 methods."}}, "run_times": {"about": "Measured hours of all the calculations that this pair draws on, most of which other records share. A card is a GPU.", "programs": ["dft", "dft", "PET-MAD-S 1.6.0", "simple-dftd3 1.7"], "r²SCAN+rVV10": {"core_hours": 1583.13}, "rev-vdW-DF2": {"core_hours": 205.36}, "optB88-vdW": {"core_hours": 222.1}, "HSE06-D3(BJ)": {"core_hours": 8.53, "card_hours": 0.09}, "ωB97M-V": {"core_hours": 37.88, "card_hours": 0.15}, "searches, and other runs": {"core_hours": 742.5, "card_hours": 0.21}}}